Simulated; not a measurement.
{"defect": "Si in place of Ru", "place": "in the electrode's outer plane at interface 1", "stack": "amorphous SiO₂ between Ru(0001) electrodes with 1.1 more O per nm²", "series": ["The electrode's outermost Ru site at interface 1, in a stack of amorphous SiO₂ between Ru(0001) electrodes with 1.1 more O per nm², by what takes it", "Si in place of Ru, in a stack of amorphous SiO₂ between Ru(0001) electrodes with 1.1 more O per nm², by its depth"], "model": "The clean cell has 185 atoms and an area of 95 Å², with sides of 9.8 and 9.8 Å. It repeats the electrode and the oxide with no vacuum, so it's a shorted capacitor with two interfaces, whose outer planes of metal are 21.1 Å apart. The electrode is 5 atomic planes of hcp Ru(0001). It has r²SCAN's lattice. The oxide has 1 O atom beyond its formula for each interface. The learned potential PET-MAD melted the oxide and cooled it over 19 ps to its bulk's density, with springs that kept the electrode whole, the silica fully bonded and the layers from mixing. r²SCAN took the lowest of 2 such stacks, tried 14 local disturbances on it (none of the last round lowered it by over 0.06 eV), and relaxed its atoms and period. A later switch of two bonds lowered it by 0.7 eV, and is included. It is one model, and a real interface has many structures. A barrier comes from a straight line through the oxide's inner potentials, extended towards the metal, though in a glass they can bend. ", "method": "Plane-wave PAW DFT, with waves that fade out about a cutoff of 510 eV and end at 561, a shifted 2×2×1 k-mesh and 0.2 eV of Gaussian smearing, extrapolated to none. The meta-GGA r²SCAN relaxed all the atoms. The screened hybrid HSE06, the meta-GGA LAK and the GGA PBEsol are single points on its structures. Each functional's last run had a search for lower electronic states, and a free spin unless a note says otherwise. A hybrid gives the oxide the widest gap of these, and is the least suited to the metal. The learned potential PET-MAD relaxed 11 starts at this site. r²SCAN relaxed 1 of the resulting forms. Before r²SCAN's lowest form was chosen, another learned potential relaxed 64 distortions of the best so far, and r²SCAN relaxed 1 of the new forms that it gave. The lattice is the clean stack's. Every formation energy includes r²SCAN's step to a 4×4×1 mesh, which is −0.12 eV. The oxide's band edges are its bulk's in the same functional, lined up by the potential at its inner atoms. A glass's lie in the tails of its bands. The cell is neutral, so any charge on the defect comes from the electrodes, whose Fermi level sets it. Every value is for this cell's 10.5 × 10¹³ defects per cm², with no correction to a lone defect. Inside the oxide that density favours smaller charges, lowers a positive defect's levels and raises a negative one's. No value has vibrations or temperature.", "known_errors": "Against 10 measured barriers for electrons, in stacks with stoichiometric interfaces, HSE06 was 1.34 eV off on average (42% of their size), mostly too low. That failed our check, as it did no better between like cases than predicting no change. Against 8 measured barriers for electrons, in stacks with oxidised interfaces, HSE06 was 0.80 eV off on average (25% of their size), mostly too low. That failed our check, as it did no better between like cases than predicting no change. A defect's shift of the barrier had the measured sign in 9 of 9 cases in HSE06, as a median over sites, though 7 of those medians were under 0.1 eV. No formation energy or size of a shift was checked. Where this model's barriers differ from a real gate's, a defect inside the oxide can take another charge there, and its energy differs by about its charge times that. In r²SCAN, doubling the cell's area (at one k-point) lowered the formation energies of charged defects inside the oxide by 0.07 to 0.21 eV in HfO₂ (four cases, averaging 3.5% of their mean size) and by 0.4 to 0.5 eV in SiO₂ (three, 23%). It moved two in amorphous Al₂O₃ by −0.1 and +0.7 eV, the second of which had rebuilt the small cell's glass, and two at an interface by up to 0.06 eV. A harder search, from other random starts, agreed within 0.02 eV in 22 of 23 sampled cases, and lowered one O vacancy in a glass by 1.4 eV (23%). Both used only PET-MAD. Further starts from another learned potential lowered 5 of 50 cases by over 0.1 eV, by a median of 0.4 eV (19%) and up to 4.8, and the method says whether this case had those. No search annealed, so a lower form can still be missed, above all in a glass.", "notes": ["With a free spin HSE06 makes a false magnet of this electrode (0.32 μB on its average atom), so its values here have no spin."], "conventions": "A formation energy exchanges atoms with Si and hcp Ru. A solid element has its r²SCAN structure and no spin, and a hybrid's energy for a metal is a doubtful zero. Edges and peaks count from the Fermi level, and the near atoms' places from the defect, with z rising through the oxide from interface 1 to 2. The barrier runs from the Fermi level to the oxide's conduction edge. The bands' shift fades towards a far electrode because the two are shorted. The barrier's shift follows that of the bands back to the nearer interface, and a positive one raises the electrode's effective work function.", "the_site_in_the_clean_stack_in_r²SCAN": [{"atom": "Ru74", "bonds_angstrom": ["O 2.23", "Ru 2.56", "Ru 2.58", "Ru 2.62", "Ru 2.65", "Ru 2.67", "Ru 2.72", "Ru 2.73", "Ru 2.76", "Ru 2.79"], "bader_charge": 0.14}], "formation_energy_eV": {"HSE06": -1.6, "LAK": -1.04, "r²SCAN": -1.27, "PBEsol": -1.41}, "electron_barrier_of_the_clean_interface_eV": {"HSE06": 3.34, "LAK": 2.76, "r²SCAN": 3.07, "PBEsol": 2.79}, "shift_of_that_barrier_eV": {"HSE06": 0.2, "LAK": 0.21, "r²SCAN": 0.19, "PBEsol": 0.18}, "agreement_of_the_functionals": {"formation_energy": "the same sign in all, with a spread of 0.56 eV, or 42% of its mean size", "shift_of_the_barrier": "the same sign in all, with a spread of 0.03 eV, or 15% of its mean size"}, "relaxed_structure": {"r²SCAN": {"bonds_angstrom": {"Si186": {"Ru46": 2.47, "Ru60": 2.5, "Ru57": 2.56, "Ru63": 2.62, "Ru62": 2.64, "Ru75": 2.72, "Ru71": 2.77, "Ru73": 2.8, "Ru70": 2.82}}, "largest_move_of_a_host_atom_angstrom": {"within 5 Å": 0.74, "beyond": 0.43}, "near_atoms_angstrom": {"Si186": [0.0, 0.0, 0.0], "Ru46": [-1.02, -1.11, -1.96], "Ru60": [-0.25, 1.54, -1.95], "Ru57": [1.63, -0.44, -1.92], "Ru63": [-2.53, -0.66, 0.17], "Ru62": [-1.75, 1.97, 0.17], "Ru75": [-0.66, -2.63, 0.17], "Ru71": [1.99, -1.92, 0.2], "Ru73": [0.9, 2.65, 0.18], "Ru70": [2.73, 0.71, 0.15], "O165": [2.3, 0.93, 2.07], "O181": [2.07, -1.78, 2.15], "Ru49": [-2.87, 0.88, -1.88], "Ru58": [0.87, -3.01, -1.89], "Ru56": [2.37, 2.17, -1.89], "Si127": [2.24, -0.41, 2.98], "Ru44": [0.13, 0.0, -4.02]}}}, "other_minima_without_the_electronic_search": {"r²SCAN": [{"eV_higher": 0.18, "bonded_to": "eight Ru and one O"}]}, "electrons": {"HSE06": {"oxide_edges_nearest_the_defect_in_the_clean_stack_eV": {"valence": -4.13, "conduction": 3.34}, "bader_charges": {"Si186": 0.39, "Ru46": -0.07, "Ru60": -0.05, "Ru57": -0.05, "Ru63": -0.07, "Ru62": -0.09, "Ru75": -0.03}, "their_changes_from_the_clean_stack": {"Ru46": -0.11, "Ru60": -0.12, "Ru57": -0.11, "Ru63": -0.02, "Ru62": -0.04, "Ru75": -0.02}, "shift_of_the_oxide's_bands_eV_by_distance_from_that_interface": {"5 Å": 0.18, "8 Å": 0.11, "11 Å": 0.08, "14 Å": 0.03, "17 Å": 0.0}}, "LAK": {"oxide_edges_nearest_the_defect_in_the_clean_stack_eV": {"valence": -3.46, "conduction": 2.76}, "bader_charges": {"Si186": 0.17, "Ru46": -0.04, "Ru60": -0.03, "Ru57": -0.02, "Ru63": -0.05, "Ru62": -0.07, "Ru75": -0.01}, "their_changes_from_the_clean_stack": {"Ru46": -0.09, "Ru60": -0.11, "Ru57": -0.09, "Ru63": 0.01, "Ru62": -0.01, "Ru75": 0.0}, "spin_on_the_near_atoms_muB": 0.0, "shift_of_the_oxide's_bands_eV_by_distance_from_that_interface": {"5 Å": 0.19, "8 Å": 0.12, "11 Å": 0.09, "14 Å": 0.03, "17 Å": 0.0}}, "r²SCAN": {"oxide_edges_nearest_the_defect_in_the_clean_stack_eV": {"valence": -3.29, "conduction": 3.07}, "bader_charges": {"Si186": 0.28, "Ru46": -0.06, "Ru60": -0.04, "Ru57": -0.04, "Ru63": -0.06, "Ru62": -0.07, "Ru75": -0.01}, "their_changes_from_the_clean_stack": {"Ru46": -0.1, "Ru60": -0.11, "Ru57": -0.1, "Ru63": -0.01, "Ru62": -0.02, "Ru75": -0.01}, "spin_on_the_near_atoms_muB": 0.0, "shift_of_the_oxide's_bands_eV_by_distance_from_that_interface": {"5 Å": 0.17, "8 Å": 0.11, "11 Å": 0.08, "14 Å": 0.03, "17 Å": 0.0}}, "PBEsol": {"oxide_edges_nearest_the_defect_in_the_clean_stack_eV": {"valence": -2.84, "conduction": 2.79}, "bader_charges": {"Si186": 0.35, "Ru46": -0.06, "Ru60": -0.05, "Ru57": -0.05, "Ru63": -0.07, "Ru62": -0.08, "Ru75": -0.02}, "their_changes_from_the_clean_stack": {"Ru46": -0.1, "Ru60": -0.11, "Ru57": -0.1, "Ru63": -0.02, "Ru62": -0.03, "Ru75": -0.02}, "spin_on_the_near_atoms_muB": 0.0, "shift_of_the_oxide's_bands_eV_by_distance_from_that_interface": {"5 Å": 0.16, "8 Å": 0.1, "11 Å": 0.07, "14 Å": 0.03, "17 Å": 0.0}}}, "run_times": ["search of the defect's forms with the learned potential PET-MAD (185 atoms): 143 s on 16 vCPUs (AMD EPYC).", "relaxation with r²SCAN, 4 runs (185 atoms): 163 to 373 s each on 16 vCPUs (AMD EPYC, AMD EPYC 9755, Intel Xeon 6975P-C).", "single point with r²SCAN, 4 runs (185 atoms): 195 to 686 s each on 16 vCPUs (AMD EPYC, Intel Xeon 6975P-C).", "relaxations with a learned potential, and not DFT (185 atoms): 8 s on one shared H100.", "single point with HSE06 (185 atoms): 1,002 s on one H200.", "single point with HSE06, 2 runs (185 atoms): 46 to 47 s each on one H100.", "single point with LAK, 2 runs (185 atoms): 747 to 3,281 s each on 16 vCPUs (AMD EPYC, Intel Xeon).", "single point with PBEsol, 2 runs (185 atoms): 274 to 425 s each on 16 vCPUs (AMD EPYC)."]}